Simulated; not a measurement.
{"formula": "TiNiSn", "space_group": "F-43m", "property": "the elastic constants, and the bulk, shear and Young's moduli", "method": {"name": "small strains, starting from the crystal as relaxed in revPBE+D3", "program": "our DFT code", "run_in": "revPBE+D3", "as_run": ["Our DFT code strained the relaxed crystal, in revPBE+D3."], "in_general": "The cell is strained slightly along each independent direction, its atoms are relaxed, and the elastic constants are read from the stresses, in the ground state's own method and magnetic order. The moduli are Hill's means for a dense polycrystal at 0 K. They say how a perfect crystal gives at first, and nothing of when it yields or breaks. Our DFT code, VASP or ABINIT gives the forces and stresses, and our own scripts fit the constants to them. Outside our DFT code they also relax the atoms, and they correct VASP's stress for its cutoff."}, "notes": ["Our DFT code strained the relaxed crystal, in revPBE+D3."], "values": {"bulk_modulus_in_GPa": 140, "shear_modulus_in_GPa": 77, "Young's_modulus_in_GPa": 195}, "structure": {"cell": {"a": 5.851}, "sites": [["Ti", "4a", 0, 0, 0], ["Ni", "4c", 0.25, 0.25, 0.25], ["Sn", "4b", 0.5, 0.5, 0.5]], "relaxed_in": "revPBE+D3", "starting_structure": "a calculated one from the Materials Project"}, "notes_on_the_results": {"notes": ["Elastic constants in GPa (atoms relaxed under strains of about 1%): C₁₁ = 250, C₁₂ = 84.7, C₄₄ = 73.0.", "A polycrystal, by Hill's mean: bulk modulus 140 GPa, shear modulus 76.8 GPa, Young's modulus 195 GPa, Poisson's ratio 0.27."]}, "run_times": {"this_calculation": ["Our DFT code, revPBE+D3 relaxation in a fixed cell for the elastic constants, 2 runs (3 atoms, 18×18×18 k-mesh, 4 steps): 19 to 30 s each on 16 vCPUs (AMD EPYC)."]}}